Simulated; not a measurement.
{"formula": "InAl3As4", "space_group": "P-43m", "property": "large polarons", "method": {"name": "r²SCAN, by Fröhlich's model and Feynman's solution of it, from the band masses, the Born charges and the vibrations at Γ", "program": "dft", "known_error": "In our tests on six simple semiconductors and halides, the electrons' coupling lay within 20% of the value that follows from measurements in five (listed by Devreese, arXiv:cond-mat/0004497) and was half of it in CuCl (whose measured phonon we took from memory), and holes, edges of d or f bands and compounds of Pb, Bi or Po weren't tested."}, "notes": ["Spin–orbit coupling is left out. Where an edge is made of the levels of In or As, other than s levels, it can change that carrier's mass severalfold, and the other values change with the mass.", "Masses are in electron masses, at the polar phonons' energy from each band edge, and α is the Fröhlich coupling. The model leaves out short-range forces, which can trap a carrier whatever its α.", "The remaining notes are on the crystal's structure and ground state.", "The gap in r²SCAN is typically 20 to 30% too narrow, by our tests."], "structure": {"cell": {"a": 5.78}, "sites": [["In", "1a", 0, 0, 0], ["Al", "3c", 0, 0.5, 0.5], ["As", "4e", 0.2606, 0.2606, 0.2606]], "relaxed_in": "r²SCAN", "starting_structure": "an ordered model of a disordered alloy, made by putting other elements into a structure from the Materials Project or the Crystallography Open Database and relaxing it with the learned potential PET-OMat"}, "values": {"electron_frohlich_coupling": 0.324, "electron_polaron_binding_meV": 13, "electron_polaron_mass_m_e": 0.52, "hole_frohlich_coupling": 0.343, "hole_polaron_binding_meV": 14, "hole_polaron_mass_m_e": 0.59, "mean_longitudinal_polar_phonon_meV": 40}, "ground_state": {"method": "r²SCAN", "program": "dft", "energy_above_hull_meV_per_atom": 11, "magnetic_order": "none"}, "notes_on_the_results": {"notes": ["ε∞ is 8.98 and ε₀ is 11.2, and 1/ε∞ − 1/ε₀, as a mean over directions, is 0.0220. The longitudinal polar modes that screen most lie between 28 and 47 meV.", "Electrons, at Γ: the conductivity mass is 0.50, and α uses ⟨√m⟩² = 0.62, over 4 bands. Summed over the polar modes, α is 0.32, and with a mean phonon of 40 meV the length √(ħ/2mω) is 12.3 Å. The polaron is bound by 13.1 meV, and its mass is 0.52. By direction and band, the masses run from about 0.087 to 1.8 or more, so one mass stands for them only roughly. Another valley at R, 0.07 eV further from the gap, is left out.", "Holes, at Γ: the conductivity mass is 0.56, and α uses ⟨√m⟩² = 0.70, over 3 bands. Summed over the polar modes, α is 0.34, and with a mean phonon of 40 meV the length √(ħ/2mω) is 11.7 Å. The polaron is bound by 13.9 meV, and its mass is 0.59. By direction and band, the masses run from about 0.093 to 5.2 or more, so one mass stands for them only roughly.", "Each band within 0.12 eV of an edge is calculated out to 0.4 Å⁻¹ from it, and interpolated smoothly between the calculated directions. The conductivity mass is from the carriers' mean squared speed in those bands, by Boltzmann's weights. Their kT is set to two fifths of the phonons' energy, so that a parabolic band's current would be carried at that energy.", "For the coupling and the range of masses, a band is taken as a parabola in each direction, which understates α and the polaron's mass where it flattens further out. Where it doesn't reach the phonons' energy, the parabola is fitted where it comes nearest to that, and is rough. In the coupling, a split-off band counts by its Boltzmann factor at 300 K, or is left out if it's over 0.04 eV away and flat in some direction. A polaron's mass is the conductivity mass times the factor that Feynman's whole solution gives for the ellipsoid that best fits its band."]}, "run_times": {"this_property": ["r²SCAN DFPT Γ-point phonons, permittivity and Born charges with their ground state (8 atoms, 5×5×5 k-mesh, 5×5×5 k-mesh for the density and further k-points of its own for the field's response): 29 s on 16 vCPUs (AMD EPYC).", "r²SCAN single point with band energies, 5 runs (8 atoms, 54 k-points): from 6 s (bands at 2 k-points) to 27 s (bands at 169 k-points) on 4 vCPUs, summing to 62 s.", "Together these used 12 vCPU-minutes."]}}